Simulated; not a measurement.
{"film": "amorphous InGaZnO₄ of low density (4.75 g/cm³)", "defect": "a proton", "series": "Protons in whole cells of amorphous In–Ga–Zn oxides, from film to film", "method": "Plane-wave PAW DFT in our DFT code, at the one k-point (¼, ¼, ¼) and at the film's own fixed lattice. r²SCAN found the structures, with the middle of a smooth cutoff at 330 eV in the searches and then at 540 eV. HSE06, DD-PBE0 and HISS are single points at those structures, at 510 eV. DD-PBE0 has 1/ε∞ = 0.337 of exact exchange, by the film's calculated ε∞, and HISS is a double range-separated hybrid. An even number of electrons was relaxed without spin, and then tested for a lower magnetic state in r²SCAN, but not in the hybrids. \"HSE06, relaxed\" has each structure converged again in HSE06. The search alone was at the k-point (½, ½, ½). A site is named by the metals about its O in the perfect film. The proton was relaxed from three starts on every O, and from more on the lower ones, with no anneal of the film. The hydride was relaxed in holes throughout the cell, and again about the lowest. A minimum or a hop wasn't kept if its atoms that move over 0.5 Å are 20 or more, and form a chain across the cell, and so join their own images. A glass can relax for good when it's disturbed. So at low or limiting minima the defect was undone and the film relaxed, and any gain of over 0.05 eV was added back there, and at each minimum that is nearer to that film than to the first. That test can miss a gain, so a low site may still owe some of its depth to one. It can also find a gain that a form hadn't taken, which puts that form too high. At −1, H was also searched throughout the cell as a hydroxyl beside two electrons that metals trap, mostly by drawing two metals together as the O between them made way. That search was at (¼, ¼, ¼), and passed over any form whose undoing left the glass itself lower. Each such form has its own correction for images. It had no hops, so how fast it arises is unknown. The table's energies are r²SCAN single points at 540 eV on the search's structures. An O's lowest minimum may also be one that the search for hops came upon, and the low sites were searched hardest. The cell's lowest were relaxed again at 540 eV. A linear fit of ours, of the hybrids' energies to interatomic distances, then picked any further minima of charge +1 that a hybrid might put under the lowest, and up to three of those were converged too. One was passed over if it lay in another relaxed film, or if its own or a neighbour's undoing showed a gain in r²SCAN, or by that fit one of over half its depth in a hybrid. No value is the fit's. A formation energy has the Fermi level at the same method's conduction edge, with the atoms at rest, counts O from ½O₂ and H from ½H₂, and has Kumagai and Oba's correction for a charge's images, as the mean over the cell's converged structures at that charge. The level is the Fermi level at which the lowest forms that were found at the two charges tie, wherever they lie in the cell. It's counted from that edge, so one in the gap is negative. Lengths, charges and harmonic wavenumbers are r²SCAN's. In, Ga and Zn count as bonded to O within 2.65, 2.35 and 2.5 Å, and to H within 2.45, 2.2 and 2.25. A bond to O is broken or made if it passes that by 0.15 Å on both sides.", "film's_making": "The film is modelled by 8 cubic, periodic and stoichiometric cells of 168 atoms, with no surface and no hydrogen of their own. A learned potential cooled each from a melt, at 10 K/ps from 1,900 to 700 K, in a swollen box that it then released, which left it less dense, with wider voids. r²SCAN relaxed the cells to zero pressure, though a cube keeps a shear stress of about 1 GPa, and aged them: it put a vacancy (neutral, and +2) or a proton at each O, or a hydride beside each metal atom, relaxed, undid that and relaxed again, and kept any form that was over 0.04 eV lower with no O–O or metal–metal bond. A wider search can still find lower ones. A sputtered or ALD film isn't made so, and its structure may differ.", "known_errors": "In six cells of different compositions, r²SCAN's search for the proton went on with more starts at every O and about 70% more hops, which lowered the lowest site in one, by 0.06 eV. An anneal by a learned potential, of 32 ps at up to 900 K, then led to a deeper site in two, by 0.12 and 0.18 eV (9 and 15% of the long-range barrier), or in all six, by up to 0.5, if changes that span the cell count. None of those cells was of lowered density. Some of a site's depth in a hybrid may be a gain of the film's that r²SCAN lacks. The remaining tests were of defects at single sites in such films. Forms in five compositions were relaxed again in cells eight times as large, in r²SCAN at the lower cutoff and with no new search. Some bare vacancies then gave their electrons to the band, and fell by 0.4 to 1.5 eV (30% of r²SCAN's gap or more), so the small cell can hold forms that a film wouldn't. They were all three neutral ones whose filled level lay within 0.3 eV of the conduction edge, three of 13 from there to 0.7, and seven of nine at +1 within 0.6, but none of 13 deeper forms. With electrons kept at the defect, 39 levels moved by 0.05 eV (root mean square; 4% of that gap), and 81 formation energies by 0.06, but 20 others, in which more than five atoms move over 0.5 Å, by 0.18 (15%). At the same structures, 16 r²SCAN levels differed in VASP by 0.04 eV, and 40 formation energies by 0.07 (root mean squares; 3 and 5% of the gap). From each method's conduction edge, 29 levels lay on average 0.57 eV higher in r²SCAN than in the RPA with G₀W₀'s edge, and 0.40 higher in HSE06 (19 and 14% of G₀W₀'s gap). DD-PBE0's and HISS's differed from the RPA's by 2 and 5% of it (root mean squares), though their gaps are 17% wider. Those tests were made before the hydroxyl was searched at −1. With about twice the starts its energy stayed within 0.05 eV at 17 of 24 sites, fell at six, by up to 0.3 eV (about 25% of r²SCAN's gap), and rose at one, by 0.4. A site then also starts from the whole cell's other minima, which lowered about one in eight, by a median of 0.3 eV and up to 1.2. Others may be missed by as much. In cells eight times as large, 20 forms with two electrons trapped beside one H were relaxed again too. Five of the nine whose filled level lay over r²SCAN's conduction edge or within 0.3 eV of it gave them to the band, but none of 11 deeper ones. With their electrons kept, their levels moved by 0.05 eV (root mean square; 3% of r²SCAN's gap). With the hydroxyl, 13 r²SCAN levels differed in VASP by 0.02 eV (2% of the gap), and 11 lay on average 0.57 eV over the RPA's, HSE06's 0.36 over, DD-PBE0's 0.04 under and HISS's 0.06 over (19, 12, 1 and 2% of G₀W₀'s gap). The correction for images puts its whole charge at the H, which by a model of two point charges lowers its level by about 0.02 eV.", "lab_check": "We found no measured thermodynamic level or formation energy of this defect in an amorphous film, so those and their trends with composition are unchecked. r²SCAN and HSE06 make H a shallow donor in crystalline ZnO, In₂O₃ and β-Ga₂O₃, as H or muonium is observed to be, while DD-PBE0 and HISS put its (+1/−1) level 0.3 eV under β-Ga₂O₃'s conduction edge. In dense amorphous InGaZnO₄ each method makes the lowest H⁺ stabler than the lowest H⁻ up to the conduction edge, in all eight cells, and in HSE06 no neutral atom was stable at any of 58 sites, as measured carriers and muons imply. A hydroxyl beside two trapped electrons, which was searched after that check, is stabler than the cell's lowest H⁺ at the edge in one of them in DD-PBE0 and HISS, and in none in r²SCAN or HSE06. With no bar set, H⁻'s filled level there (at the 50 or so sites where it stood out from the valence band) was on average 27% shallower in HSE06 than a measured state that grows with H but may be OH's, and 3 to 6% deeper in HISS and DD-PBE0. Five of hydrogen's harmonic wavenumbers in crystalline ZnO and In₂O₃ were 5.3% from measured ones in r²SCAN (root mean square, with the stretches' anharmonicity taken out), which just misses our bar of 5%. HSE06's gap of amorphous InGaZnO₄ is 21% under measured ones, and DD-PBE0's and HISS's are 8 to 9% over.", "cell": {"name": "cell 5", "atoms": "In24 Ga24 Zn24 O96", "side_Å": 13.77, "film's_density_g/cm³": 4.75, "defects_per_cm³": "4e+20"}, "table_in_r²SCAN": {"columns": "the O and its metals; and at its lowest minimum, H's distances to that O and to the next in Å, the furthest move of an atom of the film in Å, and the energy. Energies are in eV, over the table's lowest.", "rows": ["72 In2Ga2 0.970 2.23 1.0 0.87", "73 GaZn2 1.020 1.49 0.7 0.42", "74 In2Zn 0.966 2.79 0.2 0.31", "75 InGaZn2 0.967 3.12 0.8 0.62", "76 GaZn2 0.984 2.22 0.4 1.09", "77 InGaZn 0.974 2.67 0.3 1.21", "78 Ga2Zn 0.970 2.75 0.3 1.22", "79 In2Zn2 0.970 2.46 0.5 0.62", "80 In3Zn 0.998 1.73 0.7 1.22", "81 Ga2Zn 0.992 1.74 0.9 0.82", "82 InZn2 0.968 2.13 0.3 0.53", "83 In2Zn 0.971 2.58 0.6 0.75", "84 Ga2Zn 0.978 2.00 0.3 0.24", "85 In3Zn 0.974 2.42 0.7 1.66", "86 In2Ga 0.976 2.26 0.3 0.88", "87 In2GaZn 0.980 2.04 0.7 0.79", "88 InGa2 0.988 1.81 0.3 0.79", "89 InGaZn 0.995 1.65 1.3 0.21", "90 In2Ga 0.970 2.33 0.3 0.58", "91 Ga2Zn 1.053 1.56 0.6 0.79", "92 In2Ga 0.964 3.05 0.3 0.58", "93 InGaZn 1.008 1.58 0.7 0.63", "94 InGaZn 0.967 2.95 0.2 1.24", "95 In2Zn 0.966 3.17 0.2 0.79", "96 Ga2Zn 0.970 2.60 0.6 1.29", "97 Ga2Zn 0.982 2.09 0.5 0.90", "98 InGa2 0.972 2.77 0.6 0.81", "99 InGaZn 0.972 2.50 0.4 1.04", "100 In3 0.967 2.82 0.3 0.70", "101 InGa2 0.971 2.10 0.6 0.95", "102 InGa2 0.972 2.48 0.5 0.93", "103 In3Ga 0.993 1.75 0.8 1.06", "104 InGaZn2 0.981 2.09 1.5 0.90", "105 InZn3 0.969 2.26 0.8 0.96", "106 InGaZn 0.965 2.79 0.8 0.56", "107 In2Ga2 0.976 2.04 1.2 0.33", "108 In3Ga 1.031 1.61 0.6 1.70", "109 In2Ga 0.974 2.28 0.2 1.13", "110 In2Zn 0.974 2.31 0.3 0.58", "111 In2Zn2 0.975 2.05 0.9 0.52", "112 In2Zn2 0.975 2.21 0.8 0.62", "113 In2Ga 0.969 2.89 0.2 0.92", "114 InGaZn 0.984 1.85 0.9 0.86", "115 InZn3 1.003 1.73 2.1 0.75", "116 In3 0.978 2.26 0.6 0.65", "117 Ga2Zn 0.984 1.99 0.5 1.56", "118 InGaZn 0.969 2.15 1.9 0.43", "119 GaZn2 1.042 1.47 0.4 0.83", "120 InGaZn 0.963 2.79 1.4 0.63", "121 GaZn3 1.020 1.51 1.2 1.00", "122 InGa2 0.982 1.98 0.4 0.56", "123 Ga2Zn2 1.011 1.69 0.8 1.42", "124 InGaZn 0.966 2.81 0.6 0.91", "125 InGaZn 0.967 2.88 0.3 1.00", "126 In2GaZn 0.979 2.22 0.8 1.00", "127 In2Ga 0.970 2.55 0.2 0.45", "128 In3 0.964 3.46 0.6 0.27", "129 InGaZn 0.965 3.07 0.7 0.74", "130 In2Ga 0.974 2.38 0.2 1.31", "131 InGaZn 0.968 3.18 0.3 0.94", "132 In2Zn 0.970 2.87 0.9 1.08", "133 In2GaZn 0.969 1.99 1.1 0.73", "134 InGa2 0.976 2.22 0.4 1.06", "135 GaZn2 1.042 1.46 0.4 0.80", "136 InGaZn2 0.971 2.46 1.1 1.01", "137 InZn3 0.971 2.29 1.1 0.77", "138 InZn2 0.967 2.66 0.7 0.00", "139 In2Zn 0.968 2.89 0.2 0.71", "140 Ga2Zn 0.967 2.66 0.9 0.34", "141 In3Ga 0.985 1.92 0.6 0.98", "142 InGaZn 0.968 2.98 0.2 1.05", "143 InGaZn 0.993 1.84 0.7 0.61", "144 In3Zn 0.969 2.38 1.3 1.15", "145 In2GaZn 1.008 1.62 0.5 0.82", "146 In2Zn2 0.970 2.87 0.9 0.65", "147 GaZn2 0.971 2.60 0.6 0.98", "148 InGa2Zn 1.005 1.73 1.3 1.11", "149 In2GaZn 0.985 2.03 0.7 1.39", "150 In2Ga 1.011 1.63 0.2 0.56", "151 GaZn2 0.965 2.79 1.0 0.45", "152 Ga2Zn 0.994 1.71 0.5 1.07", "153 In2Ga 0.983 1.92 0.3 0.67", "154 Ga2Zn 0.972 2.57 0.3 0.70", "155 In2GaZn 1.007 1.69 0.8 1.11", "156 In2GaZn 0.983 1.76 1.2 1.28", "158 InGaZn 0.968 2.72 0.3 1.22", "159 In2GaZn 0.992 1.68 1.0 1.35", "160 InZn2 1.036 1.52 0.4 0.80", "161 In2Ga 0.970 2.64 0.2 1.00", "162 Ga2Zn 1.000 1.70 0.9 0.61", "163 Ga2Zn 0.966 2.62 0.6 0.43", "164 In2Ga 1.022 1.56 0.4 0.76", "165 Ga2Zn 1.006 1.61 1.2 0.48", "166 InGaZn2 0.982 2.13 1.1 0.90", "167 InGa2 0.968 2.76 0.6 1.03"], "mean_eV": 0.84, "standard_deviation_eV": 0.32, "mean_by_metals_eV": {"InZn2": "0.44 at 3 sites", "In3": "0.54 at 3 sites", "In2Zn2": "0.60 at 4 sites", "In2Zn": "0.70 at 6 sites", "GaZn2": "0.76 at 6 sites", "Ga2Zn": "0.80 at 13 sites", "In2Ga": "0.80 at 11 sites", "InZn3": "0.83 at 3 sites", "InGaZn": "0.83 at 16 sites", "InGaZn2": "0.86 at 4 sites", "InGa2": "0.88 at 7 sites", "In2GaZn": "1.06 at 8 sites", "In3Ga": "1.25 at 3 sites", "In3Zn": "1.34 at 3 sites"}}, "O_on_which_no_minimum_was_kept": {"Ga3": 1}, "cell's_gap_eV": {"r²SCAN": 1.6, "HSE06": 2.72, "DD-PBE0": 4.27, "HISS": 3.61, "HSE06, relaxed": 2.77}, "lowest_at_charge_+1": [{"site": "O 138 (InZn2)", "its_metals_in_the_perfect_film_(and_how_many_O_each_has)": "Zn at 1.91 Å (4 O), Zn at 1.98 Å (4 O), In at 2.06 Å (5 O)", "hydrogen_is": "a hydroxyl", "hydrogen": [{"nearest_O_Å": 0.967, "next_O_Å": 2.66, "between_those_O_Å": 2.92, "nearest_O's_metals": "Zn at 2.05 Å (4 O), Zn at 2.24 Å (4 O), In at 2.26 Å (5 O)", "Bader_charge_e": 0.58}], "H's_wavenumbers_cm⁻¹": [3753, 820, 710], "film's_change": {"furthest_move": "Zn by 0.69 Å", "move_over_0.5_Å": "1 Zn", "bonds_broken": "1 Zn–O", "bonds_made": "1 Zn–O"}, "atoms_within_3.5_Å_xyz": "H 0.00 0.00 0.00; O -0.49 0.56 -0.62; Zn 0.31 2.43 -0.37; O 1.92 1.77 0.51; In -2.68 0.07 -0.34; Zn 0.23 0.25 -2.71; O -2.26 -1.83 -0.87; O -2.73 0.99 1.57; O -0.47 2.06 -2.73; O -0.38 3.14 1.39", "formation_energy_eV": {"r²SCAN": -1.01, "HSE06": -0.84, "DD-PBE0": -0.24, "HISS": -0.55, "HSE06, relaxed": -0.81}}, {"site": "O 138 (InZn2)", "its_metals_in_the_perfect_film_(and_how_many_O_each_has)": "Zn at 1.91 Å (4 O), Zn at 1.98 Å (4 O), In at 2.06 Å (5 O)", "hydrogen_is": "a hydroxyl", "hydrogen": [{"nearest_O_Å": 0.967, "next_O_Å": 2.62, "between_those_O_Å": 2.91, "nearest_O's_metals": "Zn at 2.09 Å (5 O), In at 2.21 Å (5 O), Zn at 2.28 Å (4 O)", "Bader_charge_e": 0.58}], "H's_wavenumbers_cm⁻¹": [3748, 820, 683], "film's_change": {"furthest_move": "O by 0.34 Å"}, "atoms_within_3.5_Å_xyz": "H 0.00 0.00 0.00; O -0.52 0.51 -0.64; Zn 0.25 2.44 -0.44; O 1.87 1.78 0.44; In -2.68 0.13 -0.36; Zn 0.22 0.27 -2.78; O -2.75 1.05 1.54; O -2.66 -1.82 -1.04; O -0.49 2.07 -2.72; O -0.41 3.17 1.33", "formation_energy_eV": {"r²SCAN": -0.95, "HSE06": -0.76, "DD-PBE0": -0.14, "HISS": -0.43, "HSE06, relaxed": -0.74}}], "lowest_H⁻_at_charge_−1,_from_189_starts": [{"hydrogen_is": "H on metal", "hydrogen": [{"nearest_O_Å": 2.893, "its_metals": "Ga at 1.54 Å (3 O)", "Bader_charge_e": -0.37}], "H's_wavenumbers_cm⁻¹": [1964, 585, 556], "film's_change": {"furthest_move": "Ga by 1.62 Å", "move_over_0.5_Å": "1 Ga, 1 Zn, 3 O and 1 In", "bonds_broken": "2 Ga–O and 2 Zn–O", "bonds_made": "2 In–O and 1 Zn–O"}, "atoms_within_3.5_Å_xyz": "H 0.00 0.00 0.00; Ga -0.82 0.46 1.22; O -0.35 -0.19 2.86; O -1.05 2.34 1.47; O -2.73 0.41 1.21; O -2.51 -1.70 -0.27; O 2.83 -1.15 0.02; O -2.21 0.83 -1.96; In 2.00 -1.47 -1.89; O 0.89 -0.09 -3.01; Zn -1.04 -0.17 -3.23; Zn -1.58 -2.61 -1.51; O 0.05 3.22 -1.35", "formation_energy_eV": {"r²SCAN": 0.18, "HSE06": 0.04, "DD-PBE0": -0.55, "HISS": -0.3, "HSE06, relaxed": -0.01}}, {"hydrogen_is": "H on metal", "hydrogen": [{"nearest_O_Å": 2.813, "its_metals": "Zn at 1.57 Å (3 O)", "Bader_charge_e": -0.41}], "H's_wavenumbers_cm⁻¹": [1694, 545, 429], "film's_change": {"furthest_move": "Zn by 0.74 Å", "move_over_0.5_Å": "1 Zn"}, "atoms_within_3.5_Å_xyz": "H 0.00 0.00 0.00; Zn -0.64 -1.22 -0.76; In -1.25 1.83 -1.47; O -1.53 -0.03 -2.36; O -2.09 -1.92 0.38; In -2.87 -0.20 1.29; O 0.66 2.43 -1.95; O -1.51 2.79 0.43; O -0.26 -2.53 -2.14; O -3.21 0.91 -0.50", "formation_energy_eV": {"r²SCAN": 0.71, "HSE06": 0.55, "DD-PBE0": -0.07, "HISS": 0.22, "HSE06, relaxed": 0.51}}], "level_(+1/−1)_with_H⁻_alone_at_−1,_from_the_conduction_edge_eV": {"r²SCAN": 0.6, "HSE06": 0.44, "DD-PBE0": -0.16, "HISS": 0.13, "HSE06, relaxed": 0.4}, "methods_agree_on_its_sign": false, "lowest_hydroxyls_beside_two_trapped_electrons_at_charge_−1,_from_356_starts": [{"hydrogen_is": "a hydroxyl", "hydrogen": [{"nearest_O_Å": 0.968, "next_O_Å": 2.47, "between_those_O_Å": 3.35, "nearest_O's_metals": "Zn at 1.93 Å (4 O), In at 2.25 Å (4 O)", "Bader_charge_e": 0.57}], "trapped_electrons": {"of_the_highest_filled_level": "In with 4 O has 21% (and gains 0.64 e), In with 4 O has 17% (and gains 0.45 e)", "closest_of_those_metals": "In–In at 2.87 Å, against 3.24 in the perfect film"}, "H's_wavenumbers_cm⁻¹": [3701, 822, 598], "film's_change": {"furthest_move": "O by 1.63 Å", "move_over_0.5_Å": "2 O and 1 In", "bonds_broken": "2 In–O", "bonds_made": "1 In–O"}, "atoms_within_3.5_Å_xyz": "H 0.00 0.00 0.00; O -0.68 -0.16 -0.67; Zn -2.00 -1.44 -0.09; O 1.66 -0.80 1.64; In -2.41 1.26 -0.78; In 0.37 -2.49 1.81; O -2.95 0.07 0.99; O -1.68 -2.37 1.62; O 1.33 -3.06 -0.06", "formation_energy_eV": {"r²SCAN": 0.08, "HSE06": -0.22, "DD-PBE0": -0.77, "HISS": -0.42, "HSE06, relaxed": -0.26}}, {"hydrogen_is": "a hydroxyl", "hydrogen": [{"nearest_O_Å": 0.986, "next_O_Å": 1.88, "between_those_O_Å": 2.72, "nearest_O's_metals": "Zn at 1.96 Å (4 O), In at 2.21 Å (5 O), In at 2.38 Å (5 O)", "Bader_charge_e": 0.62}], "trapped_electrons": {"of_the_highest_filled_level": "In with 2 O has 54% (and gains 1.11 e)"}, "H's_wavenumbers_cm⁻¹": [3353, 979, 850], "film's_change": {"furthest_move": "In by 2.96 Å", "move_over_0.5_Å": "1 In and 1 Zn", "bonds_broken": "3 In–O and 1 Zn–O", "bonds_made": "1 Zn–O"}, "atoms_within_3.5_Å_xyz": "H 0.00 0.00 0.00; O 0.22 -0.51 0.81; O -1.19 0.02 -1.45; Zn -1.47 -1.08 1.62; O 2.40 1.22 0.57; In 1.60 0.38 2.28; O -1.09 2.67 0.12; In -1.52 -2.06 -1.35; In 1.39 -2.58 0.68; In -2.77 1.27 -0.42; O 0.86 1.99 -2.33; In -0.04 0.21 -3.19; O -2.73 -1.74 0.35; O 2.82 -1.69 -0.56; Ga 3.30 0.05 -0.60; O -0.19 -3.42 -0.39; Ga -0.32 3.08 -1.51", "formation_energy_eV": {"r²SCAN": 0.13, "HSE06": -0.23, "DD-PBE0": -0.64, "HISS": -0.24, "HSE06, relaxed": -0.28}}, {"hydrogen_is": "a hydroxyl", "hydrogen": [{"nearest_O_Å": 0.966, "next_O_Å": 2.78, "between_those_O_Å": 2.97, "nearest_O's_metals": "In at 2.16 Å (5 O), In at 2.21 Å (6 O)", "Bader_charge_e": 0.57}], "trapped_electrons": {"of_the_highest_filled_level": "In with 2 O has 57% (and gains 1.10 e)"}, "H's_wavenumbers_cm⁻¹": [3748, 867, 567], "film's_change": {"furthest_move": "In by 2.58 Å", "move_over_0.5_Å": "1 In", "bonds_broken": "3 In–O"}, "atoms_within_3.5_Å_xyz": "H 0.00 0.00 0.00; O -0.78 -0.44 0.35; In -0.12 -2.42 1.09; In -1.35 0.36 2.28; O 1.66 -1.43 1.71; O 2.81 -0.15 -0.44; O -0.20 2.12 2.35; O 1.18 -2.96 -0.63; Ga 2.64 -1.95 0.12; O -1.23 -1.69 2.69", "formation_energy_eV": {"r²SCAN": 0.17, "HSE06": -0.19, "DD-PBE0": -0.68, "HISS": -0.31, "HSE06, relaxed": -0.23}}], "that_level_with_the_lower_of_H⁻_and_a_hydroxyl_beside_two_trapped_electrons_eV": {"r²SCAN": 0.55, "HSE06": 0.3, "DD-PBE0": -0.27, "HISS": 0.07, "HSE06, relaxed": 0.27}, "methods_agree_on_that_one's_sign": false, "notes": ["The defect was undone at 88 minima of charge +1, and the film gained under 0.05 eV at each."], "run_times": ["rough r²SCAN relaxations of a search, in our DFT code, 173 runs (168 to 169 atoms): 218 to 3,535 s each on 4 vCPUs (AMD EPYC, Intel Xeon).", "r²SCAN single points at the search's sites, with the search for lower states, in our DFT code, 4 runs (169 atoms): 86 to 118 s each on one H200.", "r²SCAN relaxation and single point, in our DFT code, 8 runs (169 atoms): 13 to 22 s each on one H200.", "single points in HSE06, DD-PBE0, HISS, with the search for lower states, in our DFT code, 18 runs (168 to 169 atoms): 41 to 74 s each on one H200.", "HSE06 relaxation and single point, in our DFT code, 9 runs (168 to 169 atoms): 23 to 39 s each on one H200.", "r²SCAN relaxation and single point, in our DFT code, 4 runs (168 to 169 atoms): 292 to 672 s each on 8 vCPUs (AMD EPYC, Intel Xeon).", "rough r²SCAN relaxations of a search, in our DFT code (168 atoms): 52 s on 8 vCPUs (AMD EPYC).", "single points in r²SCAN, HSE06, DD-PBE0, HISS, with the search for lower states, in our DFT code (168 atoms): 198 s on one H200.", "single points in HSE06, with the search for lower states, in our DFT code (168 atoms): 40 s on one H200.", "the whole cell's rough r²SCAN force constants, by finite differences, in our DFT code, 15 runs (169 atoms): 138 to 173 s each on one H200.", "r²SCAN saddle search and single point, in our DFT code, 9 runs (169 atoms): 14 to 22 s each on one H200.", "HSE06 saddle search and single point, in our DFT code, 9 runs (169 atoms): 31 to 87 s each on one H200.", "the molecule H₂ in each method, in our DFT code (2 atoms): 55 s on one H200.", "r²SCAN saddle search and single point, in our DFT code, 6 runs (169 atoms): 236 to 731 s each on 8 vCPUs (AMD EPYC, Intel Xeon).", "single points in HSE06, DD-PBE0, HISS, with the search for lower states, in our DFT code, 9 runs (169 atoms): 42 to 56 s each on one H100.", "HSE06 saddle search and single point, in our DFT code, 6 runs (169 atoms): 34 to 84 s each on one H100.", "the whole cell's rough r²SCAN force constants, by finite differences, in our DFT code, 6 runs (169 atoms): 142 to 188 s each on one H100.", "r²SCAN force constants by finite differences, in our DFT code, 8 runs (169 atoms): 14 to 20 s each on one H200.", "HSE06 relaxation and single point, in our DFT code, 3 runs (169 atoms): 27 to 41 s each on one H100.", "r²SCAN force constants by finite differences, in our DFT code, 3 runs (169 atoms): 853 to 1,420 s each on 8 vCPUs (Intel Xeon)."]}